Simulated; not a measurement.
{"property": "core-level binding energies and their shifts (XPS)", "surface": "bare TiN(100)", "species": "AlMeCl2 (dichloro(methyl)aluminium), adsorbed whole. Its Al is bonded to 1 N of the surface; 2 of its Cl are each bonded to 1 Ti of the surface.", "structure_from": "r²SCAN+rVV10 in our DFT code relaxed it, after a search with a learned potential. It's the lowest structure found in which the adsorbate stays whole, and its reactions, which may lead lower, weren't searched for. In that functional it lies at -2.72 eV from the clean slab and the free adsorbate.", "series": ["Core levels after adsorption of the methylaluminium chlorides on bare TiN(100), changing the number of Cl", "Core levels after adsorption of compounds of Al on bare TiN(100), changing the ligands", "Core levels after adsorption of AlMeCl2 on the metals, nitrides and oxides that meet in selective deposition, changing the surface"], "slab": "The slab was cut from the bulk crystal, with 4 atomic layers. The lowest 2 are held at the bulk's places. Here its cell has 52 Ti, 52 N, Al, C, 3 H and 2 Cl in all, on 1.16 nm², which makes 0.86 of the added species per nm².", "definition": "A binding energy is the energy that takes one electron out of that atom's core shell, with the other electrons relaxed and the nuclei held, as in the main line of an X-ray photoelectron spectrum (XPS). It counts from the Fermi level. For a shift from a gas, the clean face's work function is added. A shift is this line less the other, so that a positive one is a higher binding energy. Its initial-state part is the change in the depth of the shell's Kohn–Sham level without a hole, and its final-state part is the rest, which is negative where the hole is better screened. Satellites, multiplets and vibrations are left out.", "method": "Plane-wave PAW DFT in VASP 6.6.1, in r²SCAN, RPBE and PBEsol, all on that one structure, with a cutoff of 450 eV, real-space projectors, Gaussian smearing of 0.15 eV, a Γ-centred 3×3 mesh, and the Coulomb kernel cut off across the vacuum. The PAW files are Ti_sv, N_GW, Al_GW, C, H and Cl_GW. Each energy is the difference of two self-consistent total energies, with and without the hole (ΔSCF). The hole is spherical and has no spin, and the rest of the core is frozen. The runs have no spin. The electron goes to the Fermi level. Our own classical correction, for a charge and its mirror image with the calculated dipole, takes out the repulsion of the hole's periodic images. Charges are Bader's, from critic2, and count the hole's own. They're only a rough guide to a shift, since a hole makes its atom's basin swell, and the border between two atoms of one element moves easily. So a species' gain of Bader electrons overstates what the hole draws from the slab, most of all where its atom is bonded to the surface. A bond here is a distance within about 0.4 Å of the sum of two covalent radii.", "scale": "The calculation gives only differences, so each functional is made to match one measured line of each element, which no shift depends on: Al 2p3/2 at 72.7 eV from the Fermi level in aluminium (as given by Preobrajenski et al., 2021); Cl 2p3/2 at 207.39 eV in HCl gas (as given by Beach, 1985); C 1s at 290.84 eV in CH4 gas (as given by Wang and Chong, 2025); Ti 2p3/2 at 453.8 eV from the Fermi level in titanium (as given by the X-Ray Data Booklet); N 1s at 405.52 eV in NH3 gas (as given by Jana and Herbert, 2023).", "known_errors": "Our lab check was on faces of metals, clean and with atoms or small molecules. r²SCAN missed 19 measured shifts of the substrate's own top atoms by 0.07 eV on average, or 20% of their mean size (RPBE by 0.06 eV and PBEsol by 0.06 eV), and by 0.1 at most, and had the right sign in 15 of the 15 of 0.2 eV or more. It missed 34 binding energies by 0.20 eV on average, or 0.05% (RPBE by 0.26 eV and PBEsol by 0.27 eV), and by 0.7 at most. In a change of those from one species or surface to another it missed by 0.29 eV, or 23% of the changes' mean size. That met our own marks. It had no case like this one, with such a species on this sort of substrate, so these values' errors may be larger. The scale of Al and Ti is set in a metallic crystal, and carries over to other materials less well. On such scales r²SCAN's binding energies of gases were off from measurements by -0.1 to +0.1 eV for Sn, -1.2 to -0.3 eV for Ti, -1.1 to -0.3 eV for Cr, +0.3 to +0.4 eV for Fe and +0.2 to +0.9 eV for Co (at most 0.3%), and no other element was tested. A distance between such a line and another element's has that error too, and shifts between like compounds should be surer. On the molecules by which we chose the PAW files, r²SCAN's shifts differed on average from those of all-electron PySCF, whose whole core relaxes, by 0.15 eV for Al (6%; 6 molecules; 0.09 eV in the final-state part alone), 0.09 eV for Cl (3%; 7 molecules; 0.03 eV in the final-state part alone), 0.05 eV for C (1%; 10 molecules; 0.03 eV in the final-state part alone), 0.09 eV for Ti (3%; 3 molecules; 0.10 eV in the final-state part alone) and 0.04 eV for N (1%; 8 molecules; 0.02 eV in the final-state part alone). In tests on Al, Cu or Ru, a line moved by 0.02 eV on average and 0.07 at most with the holes twice as far apart, at the same coverage (6 holes, in PBEsol); by 0.01 eV on average and 0.02 at most with a finer k-mesh (6 holes, in PBEsol); by 0.04 eV on average and 0.14 at most with a cutoff of 600 eV and exact projectors (6 holes, in r²SCAN). At the top of a tall species the holes' distance moved one by 0.11 eV. No thicker slab of a metal was tested. No shift of a surface species from a free molecule was checked against measurements, and such a one also has the error of the face's vacuum level. The lines are for this coverage, and include the field of the species in the other cells. In three PBEsol tests outside metals, a quarter of the coverage moved a line by 0.14 to 0.37 eV, or 14 to 27% of the species' change to the vacuum level. A line also depends on its structure: bonds 0.02 Å shorter moved one molecule's Hf 4f by 0.22 eV.", "substrate": {"about": "Its own lines are of a hole in a supercell of 128 atoms of the bulk crystal, at the slab's calculated lattice. The scales' crystals have lattices of their own, so even a pure metal's line can differ a little from the one that sets its scale.", "binding_energy_eV": {"Ti 2p3/2": {"r²SCAN": 454.73, "RPBE": 454.75, "PBEsol": 454.76}, "N 1s": {"r²SCAN": 397.22, "RPBE": 397.22, "PBEsol": 397.43}}, "clean_face's_work_function_eV": {"r²SCAN": 2.71, "RPBE": 2.63, "PBEsol": 2.91}, "work_function_with_the_species_in_r²SCAN_eV": 3.42}, "lines": [{"line": "Al 2p3/2", "atom": "Al1", "which_is": "Al in AlMeCl2, bonded to C and 2 Cl, and to N of the surface", "atoms_like_it_with_itself": 1, "bond_lengths_ang": {"C": [1.95], "Cl": [2.2, 2.2], "surface N": [1.89]}, "height_over_the_clean_face's_outermost_heavy_atom_ang": 2.1, "binding_energy_eV": {"r²SCAN": 74.75, "RPBE": 74.59, "PBEsol": 74.45}, "shifts": [{"from": "free AlMeCl2's Al bonded to C and 2 Cl", "eV": {"r²SCAN": -4.08, "RPBE": -4.14, "PBEsol": -4.03}, "initial-state_part_in_r²SCAN_eV": -1.71, "final-state_part_in_r²SCAN_eV": -2.37}], "in_r²SCAN": {"bader_charge_without_and_with_the_hole_e": [2.34, 2.4], "species'_gain_of_bader_electrons_with_the_hole": 0.55, "correction_for_the_hole's_images_already_included_eV": -0.04}}, {"line": "Cl 2p3/2", "atom": "Cl2", "which_is": "Cl in AlMeCl2, bonded to Al, and to Ti of the surface", "atoms_like_it_with_itself": 2, "bond_lengths_ang": {"Al": [2.2], "surface Ti": [2.65]}, "height_over_the_clean_face's_outermost_heavy_atom_ang": 2.5, "binding_energy_eV": {"r²SCAN": 200.15, "RPBE": 200.05, "PBEsol": 199.99}, "shifts": [{"from": "free AlMeCl2's Cl bonded to Al", "eV": {"r²SCAN": -3.04, "RPBE": -3.14, "PBEsol": -3.02}, "initial-state_part_in_r²SCAN_eV": -0.85, "final-state_part_in_r²SCAN_eV": -2.19}], "in_r²SCAN": {"bader_charge_without_and_with_the_hole_e": [-0.81, -0.09], "species'_gain_of_bader_electrons_with_the_hole": 0.32, "correction_for_the_hole's_images_already_included_eV": -0.07}}, {"line": "C 1s", "atom": "C3", "which_is": "C in AlMeCl2, bonded to 3 H and Al", "atoms_like_it_with_itself": 1, "bond_lengths_ang": {"H": [1.09, 1.1, 1.1], "Al": [1.95]}, "height_over_the_clean_face's_outermost_heavy_atom_ang": 3.0, "binding_energy_eV": {"r²SCAN": 284.58, "RPBE": 284.53, "PBEsol": 284.47}, "shifts": [{"from": "free AlMeCl2's C bonded to 3 H and Al", "eV": {"r²SCAN": -3.09, "RPBE": -3.19, "PBEsol": -3.09}, "initial-state_part_in_r²SCAN_eV": -1.12, "final-state_part_in_r²SCAN_eV": -1.97}], "in_r²SCAN": {"bader_charge_without_and_with_the_hole_e": [-0.74, -1.44], "species'_gain_of_bader_electrons_with_the_hole": 0.4, "correction_for_the_hole's_images_already_included_eV": -0.07}}, {"line": "Ti 2p3/2", "atom": "Ti4", "which_is": "surface Ti bonded to 5 N, and to Cl of the species", "atoms_like_it_with_itself": 2, "bond_lengths_ang": {"N": [2.04, 2.06, 2.13, 2.13, 2.23], "species Cl": [2.65]}, "height_over_the_clean_face's_outermost_heavy_atom_ang": -0.1, "binding_energy_eV": {"r²SCAN": 454.8, "RPBE": 454.8, "PBEsol": 454.81}, "shifts": [{"from": "the substrate's own line", "eV": {"r²SCAN": 0.07, "RPBE": 0.05, "PBEsol": 0.05}, "initial-state_part_in_r²SCAN_eV": 0.16, "final-state_part_in_r²SCAN_eV": -0.09}], "in_r²SCAN": {"bader_charge_without_and_with_the_hole_e": [1.82, 1.44], "correction_for_the_hole's_images_already_included_eV": 0.0}}, {"line": "N 1s", "atom": "N5", "which_is": "surface N bonded to 5 Ti, and to Al of the species", "atoms_like_it_with_itself": 1, "bond_lengths_ang": {"Ti": [2.21, 2.21, 2.23, 2.23, 2.25], "species Al": [1.89]}, "height_over_the_clean_face's_outermost_heavy_atom_ang": 0.2, "binding_energy_eV": {"r²SCAN": 397.29, "RPBE": 397.25, "PBEsol": 397.45}, "shifts": [{"from": "the substrate's own line", "eV": {"r²SCAN": 0.07, "RPBE": 0.04, "PBEsol": 0.02}, "initial-state_part_in_r²SCAN_eV": -0.07, "final-state_part_in_r²SCAN_eV": 0.14}], "in_r²SCAN": {"bader_charge_without_and_with_the_hole_e": [-2.04, -1.65], "correction_for_the_hole's_images_already_included_eV": 0.0}}], "agreement_of_the_functionals": {"shifts_whose_sign_they_agree_on": 3, "shifts_whose_sign_they_disagree_on": 0, "other_shifts_within_0.1_eV_of_zero_in_one_or_more": 2, "their_mean_span": "0.08 eV, or 4% of the shifts' mean size"}, "clean_face's_top_atoms'_binding_energies_in_r²SCAN_eV": ["N bonded to 5 Ti, 0.0 Å deep: 396.83", "Ti bonded to 5 N, 0.2 Å deep: 454.80", "N bonded to 6 Ti, 2.2 Å deep: 397.44", "Ti bonded to 6 N, 2.2 Å deep: 454.55"], "structure": {"about": "In Å, with z along the outward normal. The atoms with lines are numbered, and the rest of the species and the slab's nearest atoms follow.", "cell_ang": [[10.77, 0.0, 0.0], [0.0, 10.77, 0.0], [0.0, 0.0, 21.0]], "atoms": ["Al1 0.00 0.00 0.00", "Cl2 0.69 -2.03 0.49", "C3 0.96 1.40 0.96", "Ti4 0.51 -2.05 -2.15", "N5 0.07 0.12 -1.89", "H 0.58 2.41 0.75", "H 2.03 1.42 0.74", "H 0.86 1.23 2.04", "Cl -2.14 -0.13 0.50", "N 0.91 -4.05 -2.09", "N 0.48 -1.96 -4.20", "N 2.58 -1.54 -2.11", "N -1.60 -2.39 -2.09", "Ti -0.34 2.26 -2.22", "Ti 2.22 0.54 -2.21", "Ti -2.10 -0.30 -2.15", "Ti 0.06 0.10 -4.14", "Ti 0.90 -4.01 -4.22", "Ti -1.18 -4.46 -2.22", "Ti 2.99 -3.61 -2.23", "Ti -1.57 -2.35 -4.21", "Ti 2.54 -1.54 -4.23", "N 1.74 2.61 -2.09", "N -2.42 1.79 -2.11", "N -0.34 2.18 -4.21", "N 2.14 0.53 -4.21", "N -2.00 -0.30 -4.20", "N -4.09 -0.72 -2.09", "N -1.17 -4.44 -4.21", "N 2.97 -3.61 -4.22", "N 4.22 0.95 -2.07"]}, "run_times": ["the ground state of a slab in VASP, in PBEsol and then RPBE and then r²SCAN (111 atoms): 2,398 s on 16 vCPUs (Intel Xeon).", "a core hole of a slab in VASP, in PBEsol and then RPBE and then r²SCAN, 5 runs (111 atoms): 2,160 to 4,353 s each on 16 vCPUs (AMD EPYC, Intel Xeon)."]}